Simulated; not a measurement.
{"formula": "Ca2Ir3O8", "space_group": "C2/m", "property": "magnetic ground state among collinear orders", "method": {"name": "r²SCAN", "program": "The DFT code, and the DFT code for spin–orbit coupling, in r²SCAN's locally collinear form", "known_error": "On insulators without a U in our tests, it told rightly whether a magnet has a net moment or is an antiferromagnet in 124 of 135, missed measured ordered moments by 0.4 μB on average, and gave an order to 9 of 22 that really have none. Its competing phases and elements may have used one too. Put on one zero, their energies agreed within 0.13 meV per atom in nine of ten, but about one magnetic run in fifty ended in another state."}, "notes": ["The moments are spins alone, and a site's is that within a sphere whose radius is about 0.4 of its atom's shortest bond. That holds only a third to three quarters of a 4d or 5d ion's spin.", "A label such as Ir1 counts that element's sites, in the structure's order.", "The values with spin–orbit coupling rest on a further run, with no atom moved and the spins started along c. All the others leave it out.", "The magnetic orders were compared without spin–orbit coupling, which is strong on Ir, and can change which is lowest."], "caution": "Some of these results are doubtful; see the notes after them.", "values": {"magnetic_order": "antiferromagnetic", "kind_of_order_is_decided_in_this_method": true, "net_moment_μB_per_formula_unit": 0.0, "site_moments_μB": {"Ir1": [0.35, -0.35], "Ir2": [0.41, -0.41], "O2": [0.2, -0.2], "O3": [0.11, -0.11, 0.0]}, "with_spin_orbit": {"sizes_of_spin_moments_μB": {"Ir": 0.33, "O": {"from": 0.0, "to": 0.16}}}, "without_it_on_the_same_k_points": {"sizes_of_spin_moments_μB": {"Ir": {"from": 0.36, "to": 0.41}, "O": {"from": 0.0, "to": 0.2}}}, "list_of_orders": [{"order": "the ground state's order (spins opposed in half of the Ir1–Ir2 pairs at 3.08 Å, all of the Ir2–Ir2 pairs at 3.22 Å, 3/4 of the Ir1–Ir2 pairs at 5.38 Å and half of the Ir2–Ir2 pairs at 5.46 Å)", "energy_meV_per_magnetic_atom": -25}, {"order": "spins opposed in half of the Ir1–Ir2 pairs at 3.08 Å, all of the Ir2–Ir2 pairs at 3.22 Å, 1/4 of the Ir1–Ir2 pairs at 5.38 Å and half of the Ir2–Ir2 pairs at 5.46 Å", "energy_meV_per_magnetic_atom": -24}, {"order": "spins opposed in half of the Ir1–Ir2 pairs at 3.08 Å, none of the Ir2–Ir2 pairs at 3.22 Å, half of the Ir1–Ir2 pairs at 5.38 Å and none of the Ir2–Ir2 pairs at 5.46 Å", "energy_meV_per_magnetic_atom": -21}, {"order": "parallel spins", "energy_meV_per_magnetic_atom": 0}]}, "structure": {"cell": {"a": 10.878, "b": 6.293, "c": 5.288, "beta": 111.01}, "sites": [["Ca", "4i", 0.2787, 0, 0.8392], ["Ir", "2a", 0, 0, 0], ["Ir", "4h", 0, 0.2556, 0.5], ["O", "4i", 0.0979, 0, 0.4154], ["O", "4i", 0.4003, 0, 0.5577], ["O", "8j", 0.1051, 0.2216, 0.8951]], "relaxed_in": "r²SCAN", "starting_structure": "a calculated one from the Alexandria database"}, "ground_state": {"method": "r²SCAN", "program": "The DFT code, and the DFT code for spin–orbit coupling, in r²SCAN's locally collinear form", "energy_above_hull_meV_per_atom": 55}, "notes_on_the_results": {"notes": ["By their coarse meshes of k-points, the list's energies can be several meV off.", "Spins are parallel out to 3.08 Å, and opposed in half of the Ir1–Ir2 pairs at 3.09 Å and in all of the Ir2–Ir2 pairs at 3.22 Å. The spins form alternating (1 1 −1) layers, 1.0 to 2.1 Å apart.", "This is the lowest state found from 14 collinear starts. The list's distances and energies, per Ir, are from rougher runs with fewer k-points, on the structure relaxed from parallel spins. With the two compared states relaxed and with the full k-points, this state lies 30 meV per Ir below parallel spins. The list leaves out further states, from −20 up. In the list, the state at 0 is a metal.", "In its magnetic order, a distortion strains the crystal by up to 0.6% and shifts atoms by up to 0.02 Å, which is averaged out in the structure that is given. Before that averaging, Ir2 has 6 O at 1.95 to 2.07 Å.", "Without a U, the gap in r²SCAN of a compound with moments on an open d shell can be several times too narrow.", "The two runs' gaps are 0.39 eV with the coupling and 0.33 eV without it. The gap with the coupling is given as it stands, so its difference from the ground state's own gap includes the change of PAW data. With the coupling, single spins ended up to 77° from their starting order and axis, so its changes include that.", "With spin–orbit coupling, Ir's spin density can point many ways within each atom, and r²SCAN has no unique form for that. The run with it takes the locally collinear form, which follows the spin's direction at each point. The gap and Ir's spin can depend strongly on that choice, and on the code. The projected form, which is the DFT code's default and takes only the spin along one axis, tends to give narrower gaps, and the multicollinear form wider ones. None is known to be the most accurate.", "The integral of the spin density's size, whatever its direction, is 2.47 μB per formula unit with the coupling and 2.59 without it."]}}